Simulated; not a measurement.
{"formula": "Na2GeTeS4", "space_group": "I-4", "property": "electric field gradients and quadrupole couplings", "method": {"name": "r²SCAN", "program": "dft", "known_error": "In our tests on 74 crystals, 83 quadrupole couplings of various elements lay typically 10% from the measured ones, and within 25% four times in five, though small ones can be far off."}, "notes": ["The gradients are for atoms at rest. Vzz is the tensor's principal value of largest size. A coupling is the size of eQVzz/h, for the isotope's tabulated quadrupole moment Q (Stone, IAEA, INDC(NDS)-0833, 2021). A site's number counts its element's sites in the structure's order.", "Spin–orbit coupling is left out, which can move the gradients at and beside Te. In our tests it moved some heavy elements' by next to nothing, and Bi's in Bi₂Se₃ by over half.", "The remaining notes are on the crystal's structure and ground state.", "The gap in r²SCAN is typically 20 to 30% too narrow, by our tests."], "caution": "Some of these results are doubtful; see the notes after them.", "values": {"sites": {"Na1": {"Vzz_1e21_V_per_m2": -1.09, "asymmetry": 0.0, "Vzz_axis": "along c", "isotope": "23Na", "quadrupole_coupling_size_MHz": 2.74, "highest_NQR_line_MHz": 1.37}, "Na2": {"Vzz_1e21_V_per_m2": 0.78, "asymmetry": 0.0, "Vzz_axis": "along c", "isotope": "23Na", "quadrupole_coupling_size_MHz": 1.97, "highest_NQR_line_MHz": 0.984}, "Ge": {"Vzz_1e21_V_per_m2": -0.137, "asymmetry": 0.0, "isotope": "73Ge", "quadrupole_coupling_size_MHz": 0.651, "highest_NQR_line_MHz": 0.109}, "Te": {"Vzz_1e21_V_per_m2": -131, "asymmetry": 0.0}, "S": {"Vzz_1e21_V_per_m2": -14.7, "asymmetry": 0.92, "isotope": "33S", "quadrupole_coupling_size_MHz": 24.6, "highest_NQR_line_MHz": 13.9}}}, "structure": {"cell": {"a": 7.387, "c": 6.871}, "sites": [["Na", "2a", 0, 0, 0], ["Na", "2c", 0, 0.5, 0.25], ["Ge", "2b", 0, 0, 0.5], ["Te", "2d", 0, 0.5, 0.75], ["S", "8g", 0.1663, 0.1754, 0.6965]], "relaxed_in": "r²SCAN", "starting_structure": "a calculated one from the Alexandria database"}, "ground_state": {"method": "r²SCAN", "program": "dft", "energy_above_hull_meV_per_atom": 65, "magnetic_order": "none"}, "notes_on_the_results": {"notes": ["Where the asymmetry is near 1, Vzz's sign and axis say little."]}, "run_times": {"this_property": ["r²SCAN single point with electric field gradients (8 atoms, 192 k-points): 13 s on 4 vCPUs (Intel Xeon)."]}}